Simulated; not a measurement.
{"series": "Ions by the loss of chd from Fe(chd)(CO)ₙ, in the gas", "what_changes": "the number of CO ligands, n", "about": "These values are gathered from the members' own records, and the series may have further members that aren't given here. A pair of members is compared in the methods that have both. The methods disagree on it if two put it in opposite orders, each by more than any stated margin, and it's otherwise too close to tell if one is within that margin. Signs are counted likewise. A percentage is null where the mean size is within the margin. Agreement between methods doesn't show that they're right.", "quantities": [{"quantity": "the threshold at 0 K of dissociative ionisation, in eV", "methods_and_checks": ["A threshold is the least energy that an electron has to bring for the parts at rest, with no barrier or resonance calculated, and a negative one means that the step gives out energy. Single points in PySCF, in a triple-zeta basis with diffuse functions (quadruple zeta for CCSD(T)), on ωB97X-D3(BJ) structures, with a shared spin–orbit shift and, unless the value is vertical, zero-point energy. A member may never have been made. Each ion has the lowest form that any start reached. Other isomers weren't searched for, and may lie lower. The check that follows covers only the members that are marked as within it. On 16 measured thresholds of dissociative ionisation (of halomethanes, three hydrides and three carbonyls), ωB97M-V is off by a mean of 0.25 eV (2.1%), which passes the limit of 3% that was set beforehand, as do its trends."], "members": [{"member": "e⁻ + Fe(chd)(CO)2 → Fe(CO)2⁺ + chd + 2 e⁻", "note": "The methods disagree on the spin of Fe(chd)(CO)2: the triplet is lower in PBE0-D3(BJ), by up to 0.07 eV. The relaxed Fe(chd)(CO)2 is taken as the singlet in every method.", "ωB97M-V": 8.02, "PBE0-D3(BJ)": 8.2, "r²SCAN-D4": 9.35, "B2GP-PLYP-D3(BJ)": 9.33}, {"member": "e⁻ + Fe(chd)(CO)3 → Fe(CO)3⁺ + chd + 2 e⁻", "note": "ωB97M-V lies 0.40 eV outside the other functionals' range for this value, so the main value is unsure. In smaller compounds of transition metals where it did so, CCSD(T) usually lay towards the others.", "ωB97M-V": 8.98, "PBE0-D3(BJ)": 9.38, "r²SCAN-D4": 10.58, "B2GP-PLYP-D3(BJ)": 11.14}], "agreement": {"margin": 0.05, "all methods": {"on_each_member's_sign": {"agree": 2, "disagree": 0}, "on_each_pair's_order": {"agree": 1, "disagree": 0}}, "PBE0-D3(BJ) against ωB97M-V": {"on_each_member's_sign": {"agree": 2, "disagree": 0}, "on_each_pair's_order": {"agree": 1, "disagree": 0}, "mean_difference": 0.29, "mean_absolute_difference_as_percent_of_the_mean_size": 3.4, "mean_absolute_difference_in_changes_between_members_as_percent_of_their_mean_size": 22.9}, "r²SCAN-D4 against ωB97M-V": {"on_each_member's_sign": {"agree": 2, "disagree": 0}, "on_each_pair's_order": {"agree": 1, "disagree": 0}, "mean_difference": 1.46, "mean_absolute_difference_as_percent_of_the_mean_size": 17.2, "mean_absolute_difference_in_changes_between_members_as_percent_of_their_mean_size": 28.1}, "B2GP-PLYP-D3(BJ) against ωB97M-V": {"on_each_member's_sign": {"agree": 2, "disagree": 0}, "on_each_pair's_order": {"agree": 1, "disagree": 0}, "mean_difference": 1.74, "mean_absolute_difference_as_percent_of_the_mean_size": 20.4, "mean_absolute_difference_in_changes_between_members_as_percent_of_their_mean_size": 88.5}}}, {"quantity": "the threshold at 0 K of dissociative attachment, with the electron on what remains, in eV", "methods_and_checks": ["A threshold is the least energy that an electron has to bring for the parts at rest, with no barrier or resonance calculated, and a negative one means that the step gives out energy. Single points in PySCF, in a triple-zeta basis with diffuse functions (quadruple zeta for CCSD(T)), on ωB97X-D3(BJ) structures, with a shared spin–orbit shift and, unless the value is vertical, zero-point energy. A member may never have been made. Each ion has the lowest form that any start reached. Other isomers weren't searched for, and may lie lower. Thresholds of attachment aren't checked against measurements."], "members": [{"member": "e⁻ + Fe(chd)(CO)2 → Fe(CO)2⁻ + chd", "note": "The methods disagree on the spin of Fe(chd)(CO)2: the triplet is lower in PBE0-D3(BJ), by up to 0.07 eV. The relaxed Fe(chd)(CO)2 is taken as the singlet in every method. The methods disagree on the spin of Fe(CO)2⁻: the quartet is lower in r²SCAN-D4, by up to 0.31 eV. The relaxed Fe(CO)2⁻ is taken as the doublet in every method. Its own record has more doubts.", "ωB97M-V": 0.87, "PBE0-D3(BJ)": 0.77, "r²SCAN-D4": 1.48, "B2GP-PLYP-D3(BJ)": 2.35}, {"member": "e⁻ + Fe(chd)(CO)3 → Fe(CO)3⁻ + chd", "note": "The methods disagree on the spin of Fe(CO)3⁻: the quartet is lower in B2GP-PLYP-D3(BJ), by up to 0.21 eV. The relaxed Fe(CO)3⁻ is taken as the doublet in every method. The double hybrid lies 1.35 eV outside the other functionals' range for this value. Either side may be wrong, as where one determinant describes a species badly. Its own record has more doubts.", "ωB97M-V": 1.0, "PBE0-D3(BJ)": 0.75, "r²SCAN-D4": 0.83, "B2GP-PLYP-D3(BJ)": 2.35}], "agreement": {"margin": 0.05, "all methods": {"on_each_member's_sign": {"agree": 2, "disagree": 0}, "on_each_pair's_order": {"agree": 0, "disagree": 1}}, "PBE0-D3(BJ) against ωB97M-V": {"on_each_member's_sign": {"agree": 2, "disagree": 0}, "on_each_pair's_order": {"agree": 0, "disagree": 0, "too_close_to_tell": 1}, "mean_difference": -0.175, "mean_absolute_difference_as_percent_of_the_mean_size": 18.7, "mean_absolute_difference_in_changes_between_members_as_percent_of_their_mean_size": 115.4}, "r²SCAN-D4 against ωB97M-V": {"on_each_member's_sign": {"agree": 2, "disagree": 0}, "on_each_pair's_order": {"agree": 0, "disagree": 1}, "mean_difference": 0.22, "mean_absolute_difference_as_percent_of_the_mean_size": 41.7, "mean_absolute_difference_in_changes_between_members_as_percent_of_their_mean_size": 600.0}, "B2GP-PLYP-D3(BJ) against ωB97M-V": {"on_each_member's_sign": {"agree": 2, "disagree": 0}, "on_each_pair's_order": {"agree": 0, "disagree": 0, "too_close_to_tell": 1}, "mean_difference": 1.42, "mean_absolute_difference_as_percent_of_the_mean_size": 151.3, "mean_absolute_difference_in_changes_between_members_as_percent_of_their_mean_size": 100.0}}}]}